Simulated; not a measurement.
{"formula": "ZrPd7Ge2", "space_group": "I4/mmm", "property": "plasma frequency and Fermi velocity", "method": {"name": "r²SCAN", "program": "The DFT code and BoltzTraP2 26.3.1", "known_error": "In our tests on 28 metals, its plasma frequencies missed the measured ones by 13% in the median and were mostly too high, most of all in the magnets Fe and FeSn, at 1.7 and 2.6 times the measured."}, "notes": ["BoltzTraP2 interpolated the bands from 302 irreducible k-points. The sums over the Fermi surface are at 300 K, without spin–orbit coupling. The plasma frequency is Drude's, unscreened. All electrons are taken to have one mean free path λ, which isn't calculated. Correlations that make electrons heavier are left out."], "structure": {"cell": {"a": 4.017, "c": 20.123}, "sites": [["Zr", "2a", 0, 0, 0], ["Pd", "2b", 0, 0, 0.5], ["Pd", "4d", 0, 0.5, 0.25], ["Pd", "8g", 0, 0.5, 0.0997], ["Ge", "4e", 0, 0, 0.3259]], "relaxed_in": "r²SCAN", "starting_structure": "a calculated one from the Alexandria database"}, "values": {"plasma_frequency_eV": 4.07, "rms_fermi_velocity_1e5_m_per_s": 6.78, "resistivity_times_mean_free_path_1e-16_ohm_m2": 21.0, "lowest_plasma_frequency_eV": 3.29, "highest_plasma_frequency_eV": 4.41, "resistivity_times_mean_free_path_along_best_axis_1e-16_ohm_m2": 17.7, "resistivity_times_mean_free_path_along_worst_axis_1e-16_ohm_m2": 33.5}, "ground_state": {"method": "r²SCAN", "program": "dft", "energy_above_hull_meV_per_atom": 27, "magnetic_order": "none"}, "notes_on_the_results": {"notes": ["The plasma frequency is 4.41 eV in the ab plane and 3.29 along c, with a root mean square of 4.07. On their own k-mesh, these sums have 0.22 states per eV and atom at the Fermi level.", "The resistivity times λ is 17.7 × 10⁻¹⁶ Ω m² in the ab plane and 33.5 along c, with a harmonic mean of 21.0."]}, "run_times": {"this_property": ["r²SCAN single point with band energies (10 atoms, 288 k-points, bands at 60 k-points): 18 s on 4 vCPUs (AMD EPYC).", "r²SCAN single point with band energies, 4 runs (10 atoms, 288 k-points): from 9 s (bands at 302 k-points) to 19 s (bands at 320 k-points) on 16 vCPUs (AMD EPYC), summing to 57 s.", "BoltzTraP2, band interpolation and Boltzmann transport, 3 runs (10 atoms, 5 bands): from 4 s (60 irreducible k-points) to 7 s (302 irreducible k-points) on 4 vCPUs (AMD EPYC), summing to 15 s.", "Together these used 17 vCPU-minutes."]}}